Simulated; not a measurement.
{"formula": "KCdCl3", "space_group": "Pnma", "property": "surface energy and band edges", "of": {"face": "(1 0 0)", "termination": "Cl, with K at 0.86 Å beneath it as cut"}, "method": {"name": "r²SCAN+rVV10 on a slab, with HSE06 for the band edges that are marked so", "program": "dft", "known_error": "In our tests on ten faces, ionisation energies were on average 0.4 eV off in HSE06 and 0.8 in r²SCAN, and up to 1.1 and 1.7 too low (MgO), and seven faces' affinities 0.3 and 0.4 eV off on average, and up to 0.9 and 1.2; the surface energy is untested."}, "notes": ["The band edges are the crystal's own, and leave out the face's states in the gap.", "The cut isn't flat, but goes round some atoms.", "The cut breaks 13.9 K–Cl (3.19 to 3.64 Å) and 3.5 Cd–Cl (2.66 Å) bonds per nm², for the two new faces together.", "The slab is bare and stoichiometric. A learned potential (PET-OMat) chose its cut and starting positions, from which r²SCAN+rVV10 relaxed it, with its middle held. A reconstruction may have been missed.", "The remaining notes are on the crystal's structure and ground state.", "The gap of a halide in r²SCAN+rVV10 is typically 25 to 35% too narrow, by our tests."], "values": {"surface_energy_J_per_m2": 0.34, "ionisation_energy_eV": 7.62, "electron_affinity_eV": 3.33, "ionisation_energy_hse06_eV": 8.17, "electron_affinity_hse06_eV": 3.1, "gap_at_face_eV": 3.63, "filled_surface_states_above_valence_top_eV": 0.66, "tensile_surface_stress_averaged_over_directions_N_per_m": 0.2, "outer_atoms_move_out_from_slab_middle_A": {"Cl": -0.05}}, "structure": {"cell": {"a": 8.687, "b": 3.985, "c": 14.473}, "sites": [["K", "4c", 0.0766, 0.25, 0.1771], ["Cd", "4c", 0.3282, 0.25, 0.9441], ["Cl", "4c", 0.2034, 0.25, 0.7873], ["Cl", "4c", 0.3372, 0.25, 0.5104], ["Cl", "4c", 0.4776, 0.25, 0.1043]], "relaxed_in": "r²SCAN+rVV10", "starting_structure": "a calculated one from the Materials Project", "slab": {"atoms": 60, "thickness_A": 26.1, "surface_cell": {"a": 3.98, "b": 14.47, "gamma": 90.0}}}, "ground_state": {"method": "r²SCAN+rVV10", "program": "dft", "energy_above_hull_meV_per_atom": 0, "magnetic_order": "none"}, "run_times": {"this_property": ["The learned potential PET-OMat, first guess at the structure, which DFT may not use (20 atoms): 10 s on 4 vCPUs (AMD EPYC).", "The learned potential PET-OMat, screening and relaxations of candidate slabs, 3 runs (at most 128 atoms): from 33 s (1 face) to 6.0 min (14 faces) on 16 vCPUs, summing to 8.6 min.", "r²SCAN+rVV10 relaxation in a fixed cell, 8 runs (cell with vacuum): from 15 s (40 atoms, 5 k-points, 5 steps) to 52 s (40 atoms, 10 k-points, 6 steps) on 16 vCPUs, summing to 3.8 min.", "r²SCAN+rVV10 single point, 9 runs (cell with vacuum): from 9 s (40 atoms, 4 k-points) to 53 s (60 atoms, 12 k-points) on 16 vCPUs, summing to 3.7 min.", "r²SCAN+rVV10 single point, 6 runs (20 atoms): from 15 s (36 k-points) to 27 s (18 k-points, cell with vacuum) on 4 vCPUs (AMD EPYC), summing to 1.9 min.", "r²SCAN+rVV10 single point with band energies, 4 runs (cell with vacuum): from 64 s (60 atoms, 12 k-points, bands at 21 k-points) to 2.1 min (40 atoms, 18 k-points, bands at 26 k-points) on 16 vCPUs, summing to 5.9 min.", "r²SCAN+rVV10 single point with band energies, 2 runs (20 atoms, bands at 1 k-point): 10 s (18 k-points) and 13 s (24 k-points) on 4 vCPUs (AMD EPYC).", "HSE06 single point with band energies (20 atoms, 18 k-points, bands at 2 k-points): 23 s on 16 vCPUs (AMD EPYC).", "HSE06 single point, 4 runs (cell with vacuum): from 42 s (20 atoms, 8 k-points) to 75 s (40 atoms, 4 k-points) on 16 vCPUs, summing to 4.0 min.", "Together these used 7.2 vCPU-hours.", "These runs were for 4 cuts of its faces together."]}}